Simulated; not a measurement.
{"formula": "FeCoAlGe", "space_group": "F-43m", "property": "magnetic ground state among collinear orders", "method": {"name": "r²SCAN", "program": "dft", "known_error": "On metals of V to Ni other than oxides and halides in our tests, it told rightly whether a magnet has a net moment or is an antiferromagnet in 82 of 96, made strong magnets' net moments 14% too large on average, and gave moments to 13 of 22 that have no magnetic order. Its competing phases and elements may have used any of our builds. Put on one zero, their energies agreed within 0.13 meV per atom in nine of ten, but about one magnetic run in fifty ended in another state."}, "notes": ["The moments are spins alone, and a site's is that within a sphere whose radius is about 0.4 of its atom's shortest bond.", "r²SCAN puts the magnetic metals Cr, Fe and Co too low in energy beside many of their compounds, so one that has been made can seem unstable, most of all where that element is among its competing phases.", "Plain r²SCAN's moments in the antiferromagnetic metals that we tested were about right where the measured ones are large, but 1 to 2 μB too high where those are about 2 μB or less. Plain r²SCAN also gives moments, small or large, to many metals that have no magnetic order."], "caution": "Some of these results are doubtful; see the notes after them.", "values": {"magnetic_order": "antiferromagnetic", "kind_of_order_is_decided_in_this_method": true, "net_moment_μB_per_formula_unit": 0.0, "site_moments_μB": {"Fe": [1.24, -1.24], "Co": [0.45, -0.45]}, "list_of_orders": [{"order": "the ground state's order (spins opposed in 2/3 of the Co–Fe pairs at 2.83 Å and 2/3 of the Fe–Fe pairs at 4.00 Å)", "energy_meV_per_magnetic_atom": -70}, {"order": "spins opposed in 2/3 of the Fe–Fe pairs at 4.00 Å (no moment on Co)", "energy_meV_per_magnetic_atom": -57}, {"order": "parallel spins (0.3 μB on Fe and no moment on Co)", "energy_meV_per_magnetic_atom": 0}]}, "structure": {"cell": {"a": 5.692}, "sites": [["Fe", "4a", 0, 0, 0], ["Co", "4b", 0.5, 0.5, 0.5], ["Al", "4c", 0.25, 0.25, 0.25], ["Ge", "4d", 0.75, 0.75, 0.75]], "relaxed_in": "r²SCAN", "starting_structure": "a calculated one from the Alexandria database"}, "ground_state": {"method": "r²SCAN", "program": "dft", "energy_above_hull_meV_per_atom": 160}, "notes_on_the_results": {"notes": ["By their coarse meshes of k-points, the list's energies can be several meV off.", "Spins are opposed in 2/3 of the Fe–Fe pairs at 4.02 Å and in none at 5.69 Å. The spins form alternating (100) layers, 2.8 Å apart.", "This is the lowest state found from nine collinear starts. The list's distances and energies, per Fe, are from rougher runs with fewer k-points, on the structure relaxed from parallel spins. With the two compared states relaxed and with the full k-points, this state lies 87 meV per Fe below parallel spins. The list leaves out further states, from +11.9 up.", "In its magnetic order, a distortion strains the crystal by up to 1.8%, which is averaged out in the structure that is given."]}}